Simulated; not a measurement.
{"series": "Guests in CoTi, on the Co site", "what_changes": "the guest", "about": "These values are gathered from the members' own records, and the series may have further members that aren't given here. A pair of members is compared in the methods that have both. The methods disagree on it if two put it in opposite orders, each by more than any stated margin, and it's otherwise too close to tell if one is within that margin. Signs are counted likewise. A percentage is null where the mean size is within the margin. Agreement between methods doesn't show that they're right.", "quantities": [{"quantity": "the solution energy from the guest's element, with the replaced atom going to its own pure element, in eV", "methods_and_checks": ["The other methods are single points. These solution energies haven't been checked against measurements."]}, {"quantity": "the migration barrier of the guest and a vacancy as a pair, along the easiest direction, in eV"}, {"quantity": "the activation energy at a fixed concentration of vacancies, in eV", "methods_and_checks": ["The other methods are single points. In compounds, activation energies were on average 51% off the measured ones, and 9 of 10 were too high. That misses our mark for the values."]}, {"quantity": "the binding energy of the lowest pair of the guest and a vacancy, positive where they attract, in eV"}]}